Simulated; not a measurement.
{"formula": "Ba5Sr4", "space_group": "I4/mmm", "property": "surface energy and work function", "of": {"face": "(1 0 1)", "termination": "half a plane of BaSr2, with Ba2Sr at 1.61 Å beneath it as cut"}, "method": {"name": "r²SCAN on a slab", "program": "dft"}, "notes": ["The cut leaves half of one plane on each side, and a face that ends in a whole plane can have very different values.", "The cut breaks 8.6 Ba–Ba (4.30 to 5.09 Å), 8.6 Ba–Sr (4.38 to 4.93 Å) and 3.4 Sr–Sr (4.22 Å) bonds per nm², for the two new faces together.", "The slab is bare and stoichiometric. A learned potential (PET-OMat) chose its cut and starting positions, from which r²SCAN relaxed it."], "caution": "Some of these results are doubtful; see the notes after them.", "values": {"surface_energy_J_per_m2": null, "work_function_eV": null}, "structure": {"cell": {"a": 14.831, "c": 5.094}, "sites": [["Ba", "2a", 0, 0, 0], ["Ba", "8h", 0.3325, 0.3325, 0], ["Sr", "8i", 0.3397, 0, 0]], "relaxed_in": "r²SCAN", "starting_structure": "a calculated one from the Alexandria database", "slab": {"atoms": 54, "thickness_A": 14.5, "surface_cell": {"a": 14.83, "b": 15.68, "gamma": 90.0}}}, "ground_state": {"method": "r²SCAN", "program": "dft", "energy_above_hull_meV_per_atom": 2, "magnetic_order": "ferromagnetic", "kind_of_order_is_decided_in_this_method": false}, "notes_on_the_results": {"notes": ["More than 3.5 Å below the face, neighbouring atoms move 0.8 Å against each other as the slab relaxes, so it may no longer be a piece of this crystal. So its figures are unreliable, and none is given as a value.", "The remaining notes are on the crystal's structure and ground state.", "The magnetic order is undecided, since the runs disagree on how the lowest states rank. DFT often gives a metal weak moments that the real one lacks, so this one's may not be real."], "on_the_method": {"known_error": "None applies, since it gives no value."}}, "run_times": {"this_property": ["The learned potential PET-OMat, first guess at the structure, which DFT may not use (9 atoms): 25 s on 4 vCPUs (AMD EPYC).", "The learned potential PET-OMat, screening and relaxations of candidate slabs, 4 runs (at most 96 atoms): from 37 s (1 face) to 2.2 min (12 faces) on 16 vCPUs (AMD EPYC), summing to 4.2 min.", "r²SCAN relaxation in a fixed cell, 5 runs (spin-polarised, cell with vacuum): from 4.0 min (18 atoms, 24 k-points, 5 steps) to 39 min (54 atoms, 9 k-points, 9 steps) on 16 vCPUs (Intel Xeon), summing to 76 min.", "r²SCAN single point, 9 runs (spin-polarised): from 3.6 min (18 atoms, 224 k-points) to 18 min (54 atoms, 16 k-points, cell with vacuum) on 16 vCPUs (Intel Xeon), summing to 88 min.", "Together these used 45 vCPU-hours.", "These runs were for 5 cuts of its faces together."]}}